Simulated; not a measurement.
{"formula": "YSc7", "space_group": "Fm-3m", "property": "orbital make-up of the electronic states", "method": {"name": "r²SCAN, with Löwdin's projections of the states", "program": "our DFT code", "known_error": "In our tests on 61 crystals, our DFT code and VASP agreed within 0.05 eV on a centre and 1 point on a share nine times in ten, but another choice of orbitals often changes a share by 10 to 60% of itself, and typically moves a centre by 0.1 eV, or by 0.3 for an early metal's d and 0.7 for a metal's p."}, "notes": ["Our DFT code projects the states on free atoms' orbitals, made orthogonal by Löwdin's method, and our own script averages over energy, so counts and shares are approximate.", "A shell's centre is the mean energy of the middle 80% of its filled states, over all its element's atoms, and its marks are the means around their 10% and 90% points. Its count includes its share of the bonds, so a formally empty shell has one too.", "Energies are from the Fermi level, and states are counted down to −17 eV. A shell may have gaps between its marks, so its centre is a mean and needn't be a level. Weight in a distant band can pull a mark far out, and the centre too.", "Densities of states are of both spins, and are converged to about 5%, except beside narrow peaks and in dips. Those at the Fermi level are averaged over about 0.1 eV, so beside a steep edge they take in its tail.", "The rest of the states lies in shells that aren't named, such as most elements' outer s, or in no orbital, as between the atoms. Most metals' empty p shells aren't projected on, so their neighbours' counts and shares take in part of that weight.", "The d shells of Y and Sc are wide enough to take in part of the neighbours' states, so their weight in the filled states and at the Fermi level can be too high.", "The remaining notes are on the crystal's structure and ground state.", "r²SCAN can give a metal moments that are too large, or that the real one lacks, and can choose the wrong order."], "caution": "The crystal's structure or ground state is in some doubt; see the notes after the results.", "values": {"filled_shells": {"Y 4d": {"electrons_per_atom": 2.5, "centre_eV": -1.07, "lower_mark_eV": -2.3, "upper_mark_eV": -0.3}, "Sc 3d": {"electrons_per_atom": 1.8, "centre_eV": -0.91, "lower_mark_eV": -2.0, "upper_mark_eV": -0.2}}, "states_at_the_fermi_level_per_eV_per_atom": 1.08, "mean_states_per_eV_per_atom_in_ranges_from_the_fermi_level": {"−1.5 to 0 eV": 1.18, "−0.3 to 0 eV": 1.08, "0 to 0.3 eV": 1.44, "0 to 1.5 eV": 1.74}, "shares_at_the_fermi_level_percent": {"Sc 3d": 73, "Y 4d": 11, "the rest": 16}, "states_at_the_fermi_level_per_eV_per_atom_of_its_element": {"Y 4d": 0.92, "Sc 3d": 0.91}}, "structure": {"cell": {"a": 9.443}, "sites": [["Y", "4a", 0, 0, 0], ["Sc", "4b", 0.5, 0.5, 0.5], ["Sc", "24d", 0, 0.25, 0.25]], "relaxed_in": "r²SCAN", "starting_structure": "a calculated one from the Alexandria database"}, "ground_state": {"method": "r²SCAN", "program": "our DFT code", "energy_above_hull_meV_per_atom": 90, "magnetic_order": "antiferromagnetic"}, "notes_on_the_results": {"notes": ["Within 1.5 eV of the Fermi level the density of states, per eV and atom and averaged over about 0.1 eV, is highest (2.21) at +1.15 eV. Within 1.5 eV of the Fermi level it is lowest (0.89) at the lower end of that range.", "The remaining notes are on the crystal's structure and ground state.", "Another structure of this formula, one from Alexandria in space group Immm, lies 38 meV per atom below the crystal.", "In its magnetic order, a distortion strains the crystal by up to 2.7% and shifts atoms by up to 0.04 Å, which is averaged out in the structure that is given."]}, "run_times": {"this_property": ["Our DFT code, r²SCAN single point with density of states (16 atoms, 144 k-points, 700-point k-mesh for the density of states, spin-polarised): 2.8 min on 16 vCPUs (Intel Xeon)."]}}